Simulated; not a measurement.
{"formula": "CoAsO4", "space_group": "I4_1md", "property": "effective masses", "method": {"name": "r²SCAN+U without spin–orbit coupling or phonons, as the bare bands' conductivity masses, averaged over each edge's carriers at 300 K", "program": "The DFT code and BoltzTraP2 26.3.1"}, "notes": ["A carrier's mass is the harmonic mean over directions.", "The distance to the next band is the least at one k-point, among the states within 0.1 eV of the edge.", "Coordinates of k are in the reciprocal axes of the conventional cell.", "The remaining notes are on the crystal's structure and ground state.", "In a compound of low-spin Fe, Co or Ni without moments, the gap in r²SCAN+U can be too wide as well as too narrow."], "caution": "Some of these results are doubtful; see the notes after them.", "values": {"electron_mass_mₑ": 0.77, "electron_masses_by_direction_mₑ": {"in the ab plane": 0.68, "along c": 1.0}, "electron_density_of_states_mass_mₑ": 0.87, "effective_density_of_conduction_states_at_300_K_per_cm3": 2e+19, "conduction_bottom_at": "Γ", "distance_to_the_next_conduction_band_eV": 0.0, "hole_mass_mₑ": 3.9, "hole_masses_by_direction_mₑ": {"in the ab plane": 3.4, "along c": 5.2}, "hole_density_of_states_mass_mₑ": 5.7, "effective_density_of_valence_states_at_300_K_per_cm3": 3.4e+20, "valence_top_at": "near k = (0, 0, 0.73)", "distance_to_the_next_valence_band_eV": 0.0}, "structure": {"cell": {"a": 6.149, "c": 5.677}, "sites": [["Co", "4a", 0, 0, 0], ["As", "4a", 0, 0, 0.4877], ["O", "8b", 0, 0.1908, 0.7369], ["O", "8b", 0, 0.1927, 0.2533]], "relaxed_in": "r²SCAN+U (U = 2.3 eV on Co)", "starting_structure": "a calculated one from the Alexandria database"}, "ground_state": {"method": "r²SCAN+U", "program": "dft", "energy_above_hull_meV_per_atom": 29, "magnetic_order": "none"}, "notes_on_the_results": {"notes": ["The remaining notes are on the crystal's structure and ground state.", "Learned potentials relaxed some other structures of this formula and put them higher, and DFT didn't calculate them, so one may still be lower."], "on_the_method": {"known_error": "We have no test on bands as narrow as its holes', whose masses depend strongly on the functional and the U, and whose real carriers often hop as small polarons."}}, "run_times": {"this_property": ["r²SCAN+U single point with band energies, 3 runs (12 atoms, 7×7×7 k-mesh): from 13 s (bands at 1 k-point) to 17 s (bands at 47 k-points) on 4 vCPUs (AMD EPYC), summing to 46 s.", "r²SCAN+U single point with band energies, 4 runs (12 atoms, 7×7×7 k-mesh): from 12 s (bands at 222 k-points) to 18 s (bands at 266 k-points) on 16 vCPUs (AMD EPYC), summing to 60 s.", "BoltzTraP2, band interpolation and Boltzmann transport (12 atoms, 4 bands, 562 irreducible k-points): 36 s on 4 vCPUs (Intel Xeon).", "Together these used 21 vCPU-minutes."]}}